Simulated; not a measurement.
{"formula": "ZnRh2Se4", "space_group": "Fd-3m", "property": "electronic permittivity and Born charges", "method": {"name": "HSE06 perturbation theory, with the ions held, on the structure from r²SCAN", "program": "dft", "known_error": "In our tests of HSE06 on 19 crystals without moments, the electronic permittivity was typically 2% from the measured one, and at worst 35% too low."}, "notes": ["The indices and the reflectance, at normal incidence, hold well below the gap and above the vibrations, and the polarisability is by Clausius and Mossotti's relation.", "Tensors have x along a and y in the plane of a and b, and a Born tensor is that of the atom at its site's listed position, with a row for each direction of the field.", "The structure's stability wasn't tested in HSE06."], "caution": "Some of these results are doubtful; see the notes after them.", "structure": {"origin_choice": 2, "cell": {"a": 10.454}, "sites": [["Zn", "8a", 0.125, 0.125, 0.125], ["Rh", "16d", 0.5, 0.5, 0.5], ["Se", "32e", 0.2623, 0.2623, 0.2623]], "relaxed_in": "r²SCAN", "starting_structure": "a calculated one, made by putting other elements into a structure from the Materials Project or the Crystallography Open Database and relaxing it with the learned potential PET-OMat"}, "values": {"electronic_permittivity": 11.7, "refractive_index": 3.42, "principal_refractive_indices": [3.417, 3.417, 3.417], "birefringence": 0.0, "reflectance_below_the_gap": 0.299, "electronic_polarisability_Å3_per_formula_unit": 26.6, "electronic_permittivity_tensor": [[11.7, 0, 0], [0, 11.7, 0], [0, 0, 11.7]], "born_charges_e": [{"site": "Zn", "mean": 1.93}, {"site": "Rh", "mean": 0.54, "tensor": [[0.54, 0.53, 0.53], [0.53, 0.54, 0.53], [0.53, 0.53, 0.54]]}, {"site": "Se", "mean": -0.75, "tensor": [[-0.75, -0.05, -0.05], [-0.05, -0.75, -0.05], [-0.05, -0.05, -0.75]]}]}, "ground_state": {"method": "r²SCAN", "program": "dft", "energy_above_hull_meV_per_atom": 5, "magnetic_order": "none"}, "notes_on_the_results": {"notes": ["The DFT code puts the error of ε∞ from its k-points at 0.15, or 1.3% of its mean, which is within the 5% that we allow.", "Where the gap without exact exchange is narrow or closed, as it is here, HSE06's electronic permittivity can be far off.", "The remaining notes are on the crystal's structure and ground state.", "At its size, the gap in r²SCAN is typically 20 to 40% too narrow, by our tests, and can be under half the real one."]}, "run_times": {"this_property": ["HSE06 single point (14 atoms, 3×3×3 k-mesh): 22 s on 16 vCPUs (Intel Xeon).", "HSE06 DFPT permittivity and Born charges with their ground state (14 atoms, 3×3×3 k-mesh, 6×6×6 k-mesh for the field's response in a reduced basis, 2×2×2 k-mesh for the exact exchange in that response): 7.2 min on 32 vCPUs (Intel Xeon).", "Together these used 4.0 vCPU-hours."]}}